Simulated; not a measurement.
{"formula": "SrSi0.25Ge0.75O3", "space_group": "C2/c", "property": "random alloy", "of": {"alloy": "SrSi1-xGexO3", "x": 0.75}, "method": {"name": "r²SCAN on a special quasirandom cell of 120 atoms, at 0 K and without the entropy of mixing; the gap is HSE06's without spin–orbit coupling, self-consistent on one k-point, plus what a dense mesh adds in the end members, and with degenerate band edges averaged", "program": "The DFT code, and icet 4.0 for the arrangement", "known_error": "In our tests on crystals other than halides to which it gave 4 to 6 eV, HSE06 missed 14 measured band gaps by 0.4 eV on average, nearly always too narrow, and 28 edges of absorption by as much, either way; in 15 alloys, mostly of tetrahedral semiconductors, its bowing was 0.2 eV off on average."}, "notes": ["In our tests two codes' mixing energies differed by up to 1.3 meV per atom, which here would be 0.03 eV in the interaction parameter.", "The distances are means over each shared site's 4 nearest atoms.", "Si is spread evenly over 2 kinds of site, though real atoms may prefer one.", "Coordinates of k are in the reciprocal axes of the conventional cell."], "structure": {"cell": {"a": 12.513, "b": 7.245, "c": 11.169, "beta": 111.41}, "sites": [["Sr", "4c", 0.25, 0.25, 0], ["Sr", "8f", 0.0861, 0.2428, 0.4993], [{"Si": 0.25, "Ge": 0.75}, "4e", 0, 0.8403, 0.25], [{"Si": 0.25, "Ge": 0.75}, "8f", 0.1281, 0.4539, 0.2463], ["O", "4e", 0, 0.3552, 0.25], ["O", "8f", 0.0497, 0.0622, 0.8966], ["O", "8f", 0.1135, 0.3036, 0.7485], ["O", "8f", 0.1257, 0.407, 0.0975], ["O", "8f", 0.2264, 0.4042, 0.392]], "relaxed_in": "r²SCAN", "starting_structure": "one between the relaxed SrSiO3 and SrGeO3, both begun in the structure of SrSiO3, which is a measured one from the Crystallography Open Database"}, "values": {"band_gap_eV": 5.4, "band_gap_with_spin_orbit_eV": 5.4, "gap_type": "indirect", "valence_top_at": "near k = (0.09, 0, 0.31)", "conduction_bottom_at": "Γ", "least_direct_gap_eV": 5.54, "bowing_at_this_x_eV": 0.93, "end_members_gaps_in_this_structure_eV": {"SrSiO3": 6.42, "SrGeO3": 5.29}, "mixing_energy_meV_per_atom": 2.5, "interaction_parameter_eV_per_shared_site": 0.066, "formation_energy_eV_per_atom": -2.703, "density_g_per_cm3": 4.17, "volume_Å3_per_atom": 15.71, "volume_above_vegards_law_percent": 0.1, "mean_nearest_neighbour_distances_Å": {"Si–O": 1.64, "Ge–O": 1.76}}, "ground_state": {"method": "r²SCAN", "program": "dft", "energy_above_hull_meV_per_atom": 6}, "notes_on_the_results": {"notes": ["Among measured and predicted phases the hull is of SrGeO3 (P-1) and SrSiO3 (C2/c), and lies 4 meV per atom below the end members in this structure, from which the mixing energy is taken.", "The structure is the supercell's average, in SrSiO3's symmetry, and the atoms lie up to 0.16 Å from its sites. A learned potential took the relaxation's first steps, and DFT finished it.", "The formation energy is relative to fcc Sr (ferromagnetic in r²SCAN, unlike the real metal; the moments lower that metal by about 8 meV per Sr atom), diamond Ge, diamond Si and O₂ molecules."]}, "run_times": {"this_property": ["r²SCAN single point, 2 runs (30 atoms): 17 s (24 k-points, spin-polarised) and 32 s (96 k-points) on 4 vCPUs (Intel Xeon).", "r²SCAN relaxation (30 atoms, 24 k-points, 5 steps): 20 s on 4 vCPUs (Intel Xeon 6975P-C).", "r²SCAN single point with band energies, 3 runs (30 atoms, 24 k-points): from 9 s (bands at 11 k-points) to 36 s (bands at 52 k-points) on 4 vCPUs, summing to 58 s.", "The learned potential PET-MAD, first guess at the structure, which DFT may not use (30 atoms): 10 s on 4 vCPUs (Intel Xeon).", "r²SCAN single point, 2 runs (30 atoms): 6 s (24 k-points, spin-polarised) and 13 s (75 k-points) on 16 vCPUs.", "r²SCAN single point, 2 runs (30 atoms, 32 k-points): 23 to 29 s each on 4 vCPUs (Intel Xeon).", "r²SCAN relaxation, 2 runs (4 steps): 12 s (30 atoms, 24 k-points) and 47 s (120 atoms, 2×2×2 k-mesh) on 16 vCPUs.", "r²SCAN single point with band energies, 4 runs: from 5 s (30 atoms, 24 k-points, bands at 11 k-points) to 37 s (30 atoms, 24 k-points, bands at 55 k-points) on 16 vCPUs, summing to 74 s.", "r²SCAN single point with band energies, 2 runs (30 atoms, 4 k-points, bands at 2 k-points): 10 to 13 s each on 4 vCPUs (Intel Xeon).", "The learned potential PET-MAD, relaxations of the shaken end members, with the choice of their supercell (120 atoms): 78 s on 4 vCPUs (Intel Xeon).", "HSE06 single point with band energies, 4 runs (30 atoms, bands at 2 k-points): from 22 s to 48 s (both of those: 4 k-points) on 16 vCPUs, summing to 2.1 min.", "icet and the learned potential PET-MAD, search for a special quasirandom structure, and its relaxation to start DFT from (120 atoms): 91 s on 4 vCPUs (Intel Xeon).", "r²SCAN+SOC single point with band energies, 2 runs (30 atoms, 4 k-points, bands at 2 k-points): 7 to 12 s each on 16 vCPUs.", "HSE06 single point with unfolded bands (120 atoms, 1 k-point, bands at 2 k-points): 53 min on 16 vCPUs (Intel Xeon).", "Together these used 16 vCPU-hours.", "Its runs, timed or not, include those on its pure end members."]}}